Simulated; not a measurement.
{"formula": "HfO2", "crystal": "monoclinic HfO2", "space_group": "P2_1/c", "property": "how much a point defect lowers the lattice thermal conductivity", "of": {"defect": "C on O's site", "site": "4e (0.4295, 0.1655, 0.6568)", "charge": 4, "unpaired_electrons": 0, "guest's_distance_from_that_site_in_r²SCAN_Å": 1.16, "masses_amu": {"C": 12.0, "O": 16.0}, "1e20_per_cm3_as_percent_of_the_atoms": 0.11}, "series": ["Defects on O's site in monoclinic HfO2, at a charge of +4, as scatterers of heat", "C on O's site in monoclinic HfO2, at each charge, as a scatterer of heat", "C on O's site in different crystals, at a charge of +4, as a scatterer of heat"], "method": {"programs": "VASP 6.6.1 for the forces, phono3py 4.13 for three-phonon scattering and the Boltzmann equation, FourPhonon 1.3 for four-phonon scattering, and our own scripts for the sum over the three lowest branches, isotope scattering (by Tamura's formula), relaxations, force constants and T-matrix", "steps": ["The defect's spin and starting structure were taken from a separate search of ours in VASP, among several structures. By that search's energies in r²SCAN, set against HSE06's band edges, this is its stable charge for Fermi levels from 1.95 to 2.19 eV above the valence-band top, in a gap of 5.68 eV.", "It was relaxed in r²SCAN in supercells of 72 and 144 sites, and from r²SCAN's structure in HSE06 and in PBEsol in 72, each at that method's own lattice constants, in a uniform background charge. Its distances and stretching constants are given for the large supercell in r²SCAN, and for the small one in the other two.", "In each of those, force constants were calculated for the guest and its first neighbours, and for any far-moved or spin-bearing atoms and their neighbours, by moves of ±0.02 Å, with symmetry used for equivalent atoms. In r²SCAN's small supercell that was done for the nearest 24 atoms, out to about the second neighbours, and every method takes the outer ones' part from there. In r²SCAN's large supercell it was also done for 6 atoms at the ends of the bonds beyond those that the strain weakens most, and every method takes their part from there. HSE06 and PBEsol take the change from the small supercell to the large one from r²SCAN. Further out, to about 9 Å, the change in the force constants comes from the defect's strain and the pure crystal's third-order constants.", "Each phonon's rate of scattering is the T-matrix's, which holds to all orders for one defect in an endless crystal (after Mingo and others, 2010). It's averaged over the defect's orientations, multiplied by the concentration, and added to the phonon's other rates. A rate that is given for a frequency is a weighted mean over the phonons within about 12% of it, each scaled to it as the fourth power (or within about 20% and as the square, for the pure crystal's). So near a sharp resonance it can be far from the rate at that very frequency. Mass and bonds interfere, so their separate parts don't add up to the whole. A resonance here is a frequency at which one scattering channel's phase shift rises through an odd multiple of π/2, where that channel scatters as strongly as it can. It may be sharp or very broad, and is counted only if the shift goes on by at least 0.1π before it falls back. The shifts are found with the crystal's spectrum smoothed over about 0.2% of its highest frequency, so a resonance that needs a sharper feature of that spectrum, such as a flat band's edge, isn't counted. In 200 tests on coarser grids of frequencies and wavevectors, 96% gave the same result within 3%. In the others the lowest resonance moved by up to 60%, or was found on only one grid.", "The pure crystal was relaxed in each method, at 0 K and with no thermal expansion. HSE06's was relaxed in r²SCAN with the hybrid's change in the forces and stress added, as found in a supercell of 72 atoms.", "Its harmonic force constants come from moving each atom by ±0.02 Å, in r²SCAN in a supercell of 144 atoms. HSE06's and PBEsol's are those, plus the method's own difference from r²SCAN in 72 atoms. Each supercell has one k-point, away from Γ, and a cutoff of 420 eV. The dipoles' long-range part has VASP's Born charges in PBEsol, and the electronic permittivity in r²SCAN from our DFT code. It's multiplied by 1.03 in HSE06 and 0.92 in PBEsol, as fitted to their distant force constants.", "Its third- and fourth-order constants were fitted to the forces in small, randomly shaken supercells, in r²SCAN and in PBEsol. HSE06 has no fit of its own. It takes r²SCAN's, with the third order multiplied by 1.02, the ratio of the two methods' cubic forces in one shaken supercell.", "The conductivity is the lattice's alone, with three-phonon, four-phonon and natural isotope scattering, and is a mean over directions unless one is named. Relaxation times were summed over a mesh of 2,197 wavevectors, except in the three lowest branches, which our own script summed over 6,000 distinct ones that crowd towards Γ. There the three- and four-phonon rates are interpolated, with the three-phonon ones near Γ calculated on meshes two and four times as fine. For longer waves than were calculated, both are taken to fall as the square of the frequency. What the full solution of the Boltzmann equation adds to the relaxation times' result was taken from a mesh of 125 wavevectors, and the tunnelling between branches was added."], "known_error": "This method missed our pass mark against measurements at 300 K. For 11 impurities that give few free carriers, r²SCAN's added thermal resistivity is typically off by a factor of 1.6, either way, where the mark was 1.5. The worst three are off by 2.5 to 3, and the conductivity itself typically by 22%. Of 21 pairs of their samples that differ clearly, 15 are in the right order. A twelfth impurity gave no result. No oxide is in that check. It's much worse for dopants that give free carriers. For five in Si, 3C-SiC and GaN, the measured added resistivity is typically four times r²SCAN's, and can be far more, probably because the carriers' own scattering is left out. So these values aren't those of a crystal with that many free carriers. The change in the force constants is cut off beyond the nearest atoms, in every method alike. Against r²SCAN's own forces for a frozen sound wave, on ten dopants, that put the bonds' part of the scattering off by about 10% in the middle of the acoustic band, and by a typical factor of 1.5 (2.7 at worst) at the lowest frequencies tested, either way. Against published calculations of 12 defects, r²SCAN's added resistivity is within 40% for nine. For three shallow dopants it's about two to four times smaller than theirs, which we haven't explained."}, "results": {"r²SCAN": {"mean_conductivity_at_300_K_without_free_carriers_W_per_m_K": {"pure": 13.1, "1e17 per cm³": 13.1, "1e18 per cm³": 13.0, "1e19 per cm³": 12.4, "1e20 per cm³": 9.08, "1e21 per cm³": 4.22}, "defects_per_cm3_that_lower_it_by": {"a tenth": 2e+19, "half": 3e+20}, "with_1e20_defects_per_cm3": {"fall_at_300_K_percent": 31, "added_thermal_resistivity_at_300_K_m_K_per_kW": 34, "conductivity_at_300_K_with_part_of_the_scattering_W_per_m_K": {"the change of mass alone": 13.1, "the change of the bonds alone": 9.05}, "other_conductivities_W_per_m_K": {"along a, at 300 K": {"pure": 13.1, "with_defects": 9.02}, "along b, at 300 K": {"pure": 14.9, "with_defects": 10.2}, "across a and b, at 300 K": {"pure": 11.2, "with_defects": 8.05}, "at 200 K": {"pure": 21.7, "with_defects": 12.5}, "at 400 K": {"pure": 9.51, "with_defects": 7.27}, "at 600 K": {"pure": 6.32, "with_defects": 5.32}, "with boundaries that limit free paths to 20 nm, at 300 K": {"pure": 5.41, "with_defects": 4.14}, "with boundaries that limit free paths to 100 nm, at 300 K": {"pure": 8.42, "with_defects": 5.81}, "with boundaries that limit free paths to 1000 nm, at 300 K": {"pure": 11.4, "with_defects": 7.63}}, "below_which_half_of_the_heat_is_carried_by_relaxation_times_at_300_K": {"frequency_THz": {"pure": 2.3}, "free_path_nm": {"pure": 41}}, "mean_scattering_rates_of_phonons_at_300_K_per_ns": {"1.5 THz": {"by_the_defects": 16, "by_their_mass_alone": 0.00061, "by_their_bonds_alone": 16, "in_the_pure_crystal": 40}, "2 THz": {"by_the_defects": 58, "by_their_mass_alone": 0.0018, "by_their_bonds_alone": 59, "in_the_pure_crystal": 61}, "3 THz": {"by_the_defects": 110, "by_their_mass_alone": 0.0092, "by_their_bonds_alone": 120, "in_the_pure_crystal": 120}, "4 THz": {"by_the_defects": 130, "by_their_mass_alone": 0.058, "by_their_bonds_alone": 130, "in_the_pure_crystal": 180}, "6 THz": {"by_the_defects": 160, "by_their_mass_alone": 1.0, "by_their_bonds_alone": 160, "in_the_pure_crystal": 330}, "8 THz": {"by_the_defects": 180, "by_their_mass_alone": 15, "by_their_bonds_alone": 180, "in_the_pure_crystal": 670}}}, "lowest_resonance": {"frequency_THz": 3.0}, "the_guest's_neighbours": [{"to": "1 O", "distance_Å": 1.31, "stretching_constant_eV_per_Å2": 32.4}, {"to": "1 O", "distance_Å": 1.32, "stretching_constant_eV_per_Å2": 29.0}, {"to": "1 O", "distance_Å": 2.33, "stretching_constant_eV_per_Å2": -0.2}, {"to": "1 Hf", "stretching_constant_eV_per_Å2": 2.9}, {"to": "1 Hf", "distance_Å": 2.52, "stretching_constant_eV_per_Å2": 3.6}, {"to": "1 Hf", "distance_Å": 2.65, "stretching_constant_eV_per_Å2": 3.4}, {"to": "1 O", "distance_Å": 2.79, "stretching_constant_eV_per_Å2": 0.8}, {"to": "1 O", "distance_Å": 2.8, "stretching_constant_eV_per_Å2": 1.3}], "O's_neighbours_in_the_pure_crystal": [{"to": "1 Hf", "distance_Å": 2.03, "stretching_constant_eV_per_Å2": 7.6}, {"to": "1 Hf", "distance_Å": 2.04, "stretching_constant_eV_per_Å2": 6.7}, {"to": "1 Hf", "distance_Å": 2.13, "stretching_constant_eV_per_Å2": 3.9}, {"to": "1 O", "distance_Å": 2.52, "stretching_constant_eV_per_Å2": 4.9}, {"to": "1 O", "stretching_constant_eV_per_Å2": 4.6}], "principal_stiffnesses_against_moving_that_atom_alone_eV_per_Å2": {"C": [6.5, 41.5, 46.2], "O in the pure crystal": [5.1, 15.2, 26.8]}}, "HSE06": {"mean_conductivity_at_300_K_without_free_carriers_W_per_m_K": {"pure": 13.0, "1e17 per cm³": 13.0, "1e18 per cm³": 13.0, "1e19 per cm³": 12.3, "1e20 per cm³": 8.99, "1e21 per cm³": 4.18}, "defects_per_cm3_that_lower_it_by": {"a tenth": 1.9e+19, "half": 3e+20}, "with_1e20_defects_per_cm3": {"fall_at_300_K_percent": 31, "added_thermal_resistivity_at_300_K_m_K_per_kW": 35, "conductivity_at_300_K_with_part_of_the_scattering_W_per_m_K": {"the change of mass alone": 13.0, "the change of the bonds alone": 8.96}, "other_conductivities_W_per_m_K": {"along a, at 300 K": {"pure": 13.2, "with_defects": 9.01}, "along b, at 300 K": {"pure": 14.6, "with_defects": 9.87}, "across a and b, at 300 K": {"pure": 11.4, "with_defects": 8.08}, "at 200 K": {"pure": 21.7, "with_defects": 12.3}, "at 400 K": {"pure": 9.49, "with_defects": 7.21}, "at 600 K": {"pure": 6.31, "with_defects": 5.29}, "with boundaries that limit free paths to 20 nm, at 300 K": {"pure": 5.4, "with_defects": 4.11}, "with boundaries that limit free paths to 100 nm, at 300 K": {"pure": 8.4, "with_defects": 5.75}, "with boundaries that limit free paths to 1000 nm, at 300 K": {"pure": 11.3, "with_defects": 7.54}}, "below_which_half_of_the_heat_is_carried_by_relaxation_times_at_300_K": {"frequency_THz": {"pure": 2.3}, "free_path_nm": {"pure": 41}}, "mean_scattering_rates_of_phonons_at_300_K_per_ns": {"1.5 THz": {"by_the_defects": 16, "by_their_mass_alone": 0.00057, "by_their_bonds_alone": 17, "in_the_pure_crystal": 40}, "2 THz": {"by_the_defects": 60, "by_their_mass_alone": 0.0017, "by_their_bonds_alone": 62, "in_the_pure_crystal": 61}, "3 THz": {"by_the_defects": 120, "by_their_mass_alone": 0.0084, "by_their_bonds_alone": 120, "in_the_pure_crystal": 120}, "4 THz": {"by_the_defects": 130, "by_their_mass_alone": 0.054, "by_their_bonds_alone": 140, "in_the_pure_crystal": 190}, "6 THz": {"by_the_defects": 160, "by_their_mass_alone": 0.97, "by_their_bonds_alone": 160, "in_the_pure_crystal": 330}, "8 THz": {"by_the_defects": 180, "by_their_mass_alone": 14, "by_their_bonds_alone": 180, "in_the_pure_crystal": 670}}}, "lowest_resonance": {"frequency_THz": 3.0}, "the_guest's_neighbours": [{"to": "1 O", "distance_Å": 1.3, "stretching_constant_eV_per_Å2": 36.4}, {"to": "1 O", "distance_Å": 1.31, "stretching_constant_eV_per_Å2": 34.2}, {"to": "1 O", "stretching_constant_eV_per_Å2": 0.0}, {"to": "1 Hf", "stretching_constant_eV_per_Å2": 3.0}, {"to": "1 Hf", "stretching_constant_eV_per_Å2": 3.3}, {"to": "1 Hf", "distance_Å": 2.67, "stretching_constant_eV_per_Å2": 3.3}, {"to": "1 O", "distance_Å": 2.77, "stretching_constant_eV_per_Å2": 0.7}, {"to": "1 O", "distance_Å": 2.83, "stretching_constant_eV_per_Å2": 1.3}], "O's_neighbours_in_the_pure_crystal": [{"to": "1 Hf", "distance_Å": 2.03, "stretching_constant_eV_per_Å2": 7.2}, {"to": "1 Hf", "distance_Å": 2.04, "stretching_constant_eV_per_Å2": 6.5}, {"to": "1 Hf", "distance_Å": 2.12, "stretching_constant_eV_per_Å2": 4.1}, {"to": "1 O", "distance_Å": 2.52, "stretching_constant_eV_per_Å2": 5.0}, {"to": "1 O", "distance_Å": 2.55, "stretching_constant_eV_per_Å2": 5.0}], "principal_stiffnesses_against_moving_that_atom_alone_eV_per_Å2": {"C": [6.9, 45.0, 51.7], "O in the pure crystal": [5.2, 15.7, 27.0]}}, "PBEsol": {"mean_conductivity_at_300_K_without_free_carriers_W_per_m_K": {"pure": 13.2, "1e17 per cm³": 13.2, "1e18 per cm³": 13.1, "1e19 per cm³": 12.4, "1e20 per cm³": 8.97, "1e21 per cm³": 4.14}, "defects_per_cm3_that_lower_it_by": {"a tenth": 1.8e+19, "half": 2.8e+20}, "with_1e20_defects_per_cm3": {"fall_at_300_K_percent": 32, "added_thermal_resistivity_at_300_K_m_K_per_kW": 36, "conductivity_at_300_K_with_part_of_the_scattering_W_per_m_K": {"the change of mass alone": 13.2, "the change of the bonds alone": 8.93}, "other_conductivities_W_per_m_K": {"along a, at 300 K": {"pure": 13.0, "with_defects": 8.8}, "along b, at 300 K": {"pure": 15.4, "with_defects": 10.2}, "across a and b, at 300 K": {"pure": 11.3, "with_defects": 7.89}, "at 200 K": {"pure": 22.2, "with_defects": 12.4}, "at 400 K": {"pure": 9.56, "with_defects": 7.17}, "at 600 K": {"pure": 6.33, "with_defects": 5.26}, "with boundaries that limit free paths to 20 nm, at 300 K": {"pure": 5.37, "with_defects": 4.06}, "with boundaries that limit free paths to 100 nm, at 300 K": {"pure": 8.44, "with_defects": 5.69}, "with boundaries that limit free paths to 1000 nm, at 300 K": {"pure": 11.4, "with_defects": 7.47}}, "below_which_half_of_the_heat_is_carried_by_relaxation_times_at_300_K": {"frequency_THz": {"pure": 2.3}, "free_path_nm": {"pure": 42}}, "mean_scattering_rates_of_phonons_at_300_K_per_ns": {"1.5 THz": {"by_the_defects": 19, "by_their_mass_alone": 0.00064, "by_their_bonds_alone": 20, "in_the_pure_crystal": 40}, "2 THz": {"by_the_defects": 74, "by_their_mass_alone": 0.0019, "by_their_bonds_alone": 77, "in_the_pure_crystal": 60}, "3 THz": {"by_the_defects": 120, "by_their_mass_alone": 0.011, "by_their_bonds_alone": 120, "in_the_pure_crystal": 120}, "4 THz": {"by_the_defects": 130, "by_their_mass_alone": 0.07, "by_their_bonds_alone": 130, "in_the_pure_crystal": 180}, "6 THz": {"by_the_defects": 160, "by_their_mass_alone": 1.1, "by_their_bonds_alone": 160, "in_the_pure_crystal": 320}, "8 THz": {"by_the_defects": 170, "by_their_mass_alone": 16, "by_their_bonds_alone": 170, "in_the_pure_crystal": 670}}}, "lowest_resonance": {"frequency_THz": 2.9}, "the_guest's_neighbours": [{"to": "2 O", "distance_Å": 1.31, "stretching_constant_eV_per_Å2": 31.8}, {"to": "1 O", "stretching_constant_eV_per_Å2": -0.2}, {"to": "1 Hf", "distance_Å": 2.46, "stretching_constant_eV_per_Å2": 3.3}, {"to": "1 Hf"}, {"to": "1 Hf", "distance_Å": 2.65, "stretching_constant_eV_per_Å2": 3.2}, {"to": "1 O", "distance_Å": 2.79, "stretching_constant_eV_per_Å2": 0.8}, {"to": "1 O", "distance_Å": 2.82, "stretching_constant_eV_per_Å2": 1.3}], "O's_neighbours_in_the_pure_crystal": [{"to": "1 Hf", "distance_Å": 2.03, "stretching_constant_eV_per_Å2": 7.2}, {"to": "1 Hf", "distance_Å": 2.04, "stretching_constant_eV_per_Å2": 6.7}, {"to": "1 Hf", "distance_Å": 2.12, "stretching_constant_eV_per_Å2": 4.1}, {"to": "1 O", "distance_Å": 2.52, "stretching_constant_eV_per_Å2": 4.6}, {"to": "1 O", "stretching_constant_eV_per_Å2": 4.5}], "principal_stiffnesses_against_moving_that_atom_alone_eV_per_Å2": {"C": [5.6, 39.3, 47.0], "O in the pure crystal": [4.8, 14.6, 26.2]}}}, "structure": {"host": {"cell_in_Å": {"r²SCAN": {"a": 5.09, "b": 5.158, "c": 5.266, "β": 99.473}, "HSE06": {"a": 5.091, "b": 5.147, "c": 5.263, "β": 99.523}, "PBEsol": {"a": 5.075, "b": 5.156, "c": 5.243, "β": 99.625}}, "sites_in_r²SCAN": [["Hf", "4e", 0.2237, 0.0417, 0.2922], ["O", "4e", 0.0523, 0.7422, 0.5209], ["O", "4e", 0.4295, 0.1655, 0.6568]], "starting_structure": "a measured one from the Crystallography Open Database"}, "the_guest's_place_in_r²SCAN_as_fractions_of_the_cell": [0.525, 0.34, 0.565], "nearby_atoms_in_r²SCAN_in_Å_from_the_guest_with_x_along_a_and_y_in_the_plane_of_a_and_b": [["C", 0.0, 0.0, 0.0], ["O", 0.08, 1.1, 0.71], ["O", -0.15, 0.14, -1.31], ["O", 2.26, -0.4, -0.43], ["Hf", 1.27, -2.02, 0.77], ["Hf", -2.05, 0.67, 1.3], ["Hf", -1.39, -1.73, -1.44], ["O", 0.4, -2.53, -1.11], ["Hf", 1.76, 1.14, -1.86], ["O", -2.74, -0.48, -0.34], ["O", 1.79, -0.54, 2.17], ["O", -0.96, -0.08, 2.87], ["O", 0.56, 2.72, -1.29], ["O", -2.41, 2.07, -0.22]]}, "notes": {"on all the methods": ["These values are for this defect alone, spread at random, with no clusters or precipitates. The higher concentrations may be far more than the crystal can dissolve.", "A charged defect comes with free carriers or with other defects that balance its charge, and their own scattering is left out, as is any heat that carriers conduct. For a shallow dopant, the free carriers can scatter more than the dopant does.", "The charge's pull on the ions is included only within the supercell. In 16 tests in r²SCAN, carrying it on to 11 Å by Coulomb's law typically raised the added resistivity by about 10% (from −4 to +21%), so it's probably a little low here, unless other charges screen that pull. The rates at the lowest frequencies typically rose by half, and at most nearly threefold, while some others fell. In 56 more tests it moved the lowest resonance by over 10% in about a tenth, and at most by a factor of two.", "In r²SCAN the guest has moved 1.2 Å off the site of the O that it replaces, so it isn't a plain substitution, and is more like an interstitial beside a vacancy.", "Spin–orbit coupling is left out.", "In r²SCAN, the added resistivity at 1e20 per cm³ changes by 0.87% without the finest mesh of wavevectors, by relaxation times, and by 0.29% if the second neighbours' own force constants come from the strain alone.", "One of the pure crystal's shear moduli can be found from its long waves in two ways, which elasticity requires to agree. As speeds of sound, they differ by 9% in r²SCAN, probably from errors in the supercell's most distant force constants. ", "The fit of r²SCAN's third-order constants leaves 9.4% of the cubic forces unexplained, against 3 to 6% in most of our crystals, so the pure crystal's scattering is less sure.", "The pure crystal's own force constants and scattering rates were calculated once beforehand, in 731 core-hours, which the runs below leave out.", "VASP prints its BRMIX warning once in a charged cell's first, rough run, since that starts from neutral atoms' density. That one is harmless."]}, "run_times": ["r²SCAN relaxation in VASP (72 atoms): 1,331 s on 16 vCPUs (AMD EPYC).", "r²SCAN force constants in VASP, 5 runs (72 atoms): 1,322 to 3,072 s each on 16 vCPUs (AMD EPYC).", "the change in the force constants, and the supercell's stability, 5 runs: 1 to 2 s each on 4 vCPUs (AMD EPYC, Intel Xeon).", "r²SCAN relaxation in VASP, 2 runs (144 atoms): 547 to 1,701 s each on 32 vCPUs (AMD EPYC, Intel Xeon).", "r²SCAN force constants in VASP, 13 runs (144 atoms): 1,401 to 3,354 s each on 32 vCPUs (AMD EPYC, Intel Xeon).", "the T-matrix, and the Boltzmann equation in phono3py, 3 runs: 183 to 249 s each on 16 vCPUs (AMD EPYC).", "the scattering's phase shifts, for any resonances, 3 runs: 85 to 137 s each on 16 vCPUs (AMD EPYC, Intel Xeon).", "HSE06 relaxation in VASP (72 atoms): 1,694 s on 16 vCPUs (AMD EPYC).", "HSE06 force constants in VASP, 19 runs (72 atoms): 1,651 to 3,024 s each on 16 vCPUs (AMD EPYC, Intel Xeon).", "PBEsol relaxation in VASP (72 atoms): 344 s on 16 vCPUs (Intel Xeon).", "PBEsol force constants in VASP, 2 runs (72 atoms): 785 to 2,307 s each on 16 vCPUs (Intel Xeon)."]}